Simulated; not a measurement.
{"formula": "Tl2DyScS4", "space_group": "P2/m", "property": "refractive index and optical absorption", "method": {"name": "r²SCAN by independent particles, moved to HSE06's gap, without excitons, local fields, phonons or spin–orbit coupling", "program": "our DFT code", "known_error": "We have no test with 4f electrons held in the core, and in our tests on 54 other crystals with direct gaps over 1.2 eV, it missed the refractive index measured below the gap by 3% on average."}, "notes": ["If p, d or f levels of Tl form a band edge, spin–orbit coupling mixes them, which can brighten a weak or forbidden transition, though not one that parity forbids, and can shrink the spread between polarisations. The 4f electrons of Dy are held in the core, so every transition from or to them is missing, and the real crystal can absorb light below these onsets.", "The onsets share the error of HSE06's gap. In our tests on six semiconductors with 4f electrons in the core, HSE06's gap was narrower than the measured one, mostly an edge of absorption, by 0.35 eV on average and by up to 0.6.", "Coordinates of k are in the reciprocal axes of the conventional cell.", "The remaining notes are on the crystal's structure and ground state.", "Dy is calculated as trivalent, with its 4f electrons held in the core, so their moment and levels are left out. Its PAW file is pslibrary's, regenerated with an added f projector that was set by agreement with VASP.", "The gap in r²SCAN is typically 20 to 30% too narrow, by our tests.", "With spin–orbit coupling a gap in r²SCAN is usually too narrow, so it needn't be nearer the real one than the gap without.", "The ground state's values with spin–orbit coupling are our DFT code's without it, plus the changes that VASP finds in r²SCAN, since our DFT code can't add it with our PAW files that hold 4f electrons in the core."], "caution": "Some of these results are doubtful; see the notes after them.", "structure": {"cell": {"a": 6.762, "b": 3.906, "c": 7.818, "beta": 106.73}, "sites": [["Tl", "1a", 0, 0, 0], ["Tl", "1e", 0.5, 0.5, 0], ["Dy", "1f", 0, 0.5, 0.5], ["Sc", "1g", 0.5, 0, 0.5], ["S", "2m", 0.2436, 0, 0.6958], ["S", "2n", 0.2807, 0.5, 0.3091]], "relaxed_in": "r²SCAN", "starting_structure": "a calculated one from the Alexandria database"}, "values": {"refractive_index_at_long_wavelengths": 2.65, "electronic_permittivity": 7.0, "refractive_index_at_589_nm": 2.86, "refractive_index_at_589_nm_by_polarisation": {"at 3° from a": 2.81, "along b": 2.82, "nearly perpendicular to the ab plane": 2.95}, "birefringence_at_long_wavelengths": 0.1, "birefringence_at_589_nm": 0.133, "abbe_number": null, "onset_of_direct_absorption_at_1_per_μm_eV": 2.93, "onset_above_band_gap_eV": 1.44, "onset_of_direct_absorption_at_10_per_μm_eV": 3.34, "direct_absorption_at_589_nm_per_μm": 0, "efficiency_of_an_ideal_solar_cell_0.5_μm_thick_by_direct_absorption_percent": 2.9}, "ground_state": {"method": "r²SCAN", "program": "our DFT code", "energy_above_hull_meV_per_atom": 12, "magnetic_order_without_4f_moments": "none"}, "notes_on_the_results": {"notes": ["Every transition is moved up by 0.49 eV, which makes the least direct gap 2.04 eV, as in HSE06. The band gap in HSE06 is 1.49 eV, and without phonons nothing is absorbed between the two.", "The transition across r²SCAN's least direct gap, at the zone-boundary point k = (0, 0, 0.5), is forbidden or nearly so: its Kane energy 2|p|²/m is under 0.01 eV. The first transition at that point whose mean Kane energy is 1 eV or more lies 1.64 eV higher.", "Direct absorption that is under 1 per μm, but can still matter in a thick piece, begins at the least direct gap of 2.04 eV.", "Some polarisation reaches 1 per μm at 2.80 eV, and at 3.05 eV all of them do, a spread of 0.26 eV. The first polarisation lies along b and the last nearly perpendicular to the bc plane, 90° apart.", "Up to 9 eV, the mean ε₂, smoothed by 0.1 eV, has a peak of 13 at 5.0 eV.", "The mean index rises by 0.1975 from 656 to 486 nm, for an Abbe number of 9.4, which doesn't count, since the crystal absorbs at or near those wavelengths.", "Sunlight (AM1.5G) offers 29.4 mA/cm² above the band gap of 1.49 eV, of which a film 500 nm thick on a mirror, with no reflection at its front, absorbs 2.8 by direct transitions. With only the radiative loss of a perfect absorber with that gap, a film's efficiency would be 2.9%. With so indirect a gap a real film also absorbs with a phonon's help, as silicon does, and could be far more efficient.", "Spin–orbit coupling, which is left out, narrows the least direct gap by an estimated 0.05 eV, and may move the onsets by as much.", "The remaining notes are on the crystal's structure and ground state.", "The ground state's band edges weren't searched for again with spin–orbit coupling, so its gap with that may be too wide."]}, "run_times": {"this_property": ["Our DFT code, HSE06 single point with band energies (8 atoms, 72 k-points, bands at 2 k-points): 99 s on 16 vCPUs (Intel Xeon).", "Our DFT code, r²SCAN single point with independent-particle optics (8 atoms, 96 k-points, 48-point k-mesh for the optics, 83 bands, k·p interpolation between the k-points): 30 s on 4 vCPUs (Intel Xeon).", "Our DFT code, r²SCAN single point with independent-particle optics (8 atoms, 96 k-points, 1 k-point for the optics, 25 empty bands): 12 s on 4 vCPUs (Intel Xeon).", "Together these used 29 vCPU-minutes."]}}